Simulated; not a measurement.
{"series": "Core levels after adsorption of compounds of B on amorphous SiO₂ with 4.1 OH per nm²", "what_changes": "the ligands", "about": "These values are gathered from the members' own records, and the series may have further members that aren't given here. A pair of members is compared in the methods that have both. The methods disagree on it if two put it in opposite orders, each by more than any stated margin, and it's otherwise too close to tell if one is within that margin. Signs are counted likewise. A percentage is null where the mean size is within the margin. Agreement between methods doesn't show that they're right.", "quantities": [{"quantity": "B 1s binding energy from the clean face's vacuum level, in eV", "methods_and_checks": ["Plane-wave PAW DFT in VASP 6.6.1, as the difference of total energies with and without a core hole, corrected on a surface for the hole's periodic images. Each functional takes the same structure, which r²SCAN+rVV10 in our DFT code relaxed, mostly from a learned potential's proposal. Each element's binding energies are tied to one measured line, so the functionals' agreement on their size shows little, and it's their changes between members that test them. The runs have a frozen core, and on our test molecules r²SCAN's 2p shifts of Al, Si, P and S were on average 6 to 7% larger than all-electron PySCF's, by up to 0.6 eV, and some metals' were off by as large a share or more. A small shift whose initial- and final-state parts nearly cancel can be off by a larger one. A member with unlike atoms of an element gives the sort that its note names. Unless the quantity names an element, that atom can be of another element from one member to the next, as the one that binds comes first. Outside metals each face has its own zero, its vacuum level, so a change of binding energy between faces includes that of their potentials, and spectra wouldn't show it as it stands. Members can differ in their site and coverage, and their own records have the known errors."], "members": [{"member": "BH3", "note": "1s of B in BH3, bonded to 3 H, and to O of the surface; its sort is unchecked against measurements", "r²SCAN": 194.61, "HSE06": 194.46, "PBEsol": 194.77}, {"member": "BF3", "note": "1s of B in BF3, bonded to 3 F, and to O of the surface; its sort is unchecked against measurements", "r²SCAN": 200.7, "HSE06": 200.62, "PBEsol": 200.56}, {"member": "BCl3", "note": "1s of B in BCl3, bonded to 3 Cl, and to O of the surface; its sort is unchecked against measurements", "r²SCAN": 199.11, "HSE06": 199.04, "PBEsol": 199.12}], "agreement": {"margin": 0.1, "all methods": {"on_each_member's_sign": {"agree": 3, "disagree": 0}, "on_each_pair's_order": {"agree": 3, "disagree": 0}}, "HSE06 against r²SCAN": {"on_each_member's_sign": {"agree": 3, "disagree": 0}, "on_each_pair's_order": {"agree": 3, "disagree": 0}, "mean_difference": -0.1, "mean_absolute_difference_as_percent_of_the_mean_size": 0.1, "mean_absolute_difference_in_changes_between_members_as_percent_of_their_mean_size": 1.3}, "PBEsol against r²SCAN": {"on_each_member's_sign": {"agree": 3, "disagree": 0}, "on_each_pair's_order": {"agree": 3, "disagree": 0}, "mean_difference": 0.01, "mean_absolute_difference_as_percent_of_the_mean_size": 0.1, "mean_absolute_difference_in_changes_between_members_as_percent_of_their_mean_size": 4.9}}}, {"quantity": "shift of the named atom's line from the free molecule's, in eV", "methods_and_checks": ["Plane-wave PAW DFT in VASP 6.6.1, as the difference of total energies with and without a core hole, corrected on a surface for the hole's periodic images. Each functional takes the same structure, which r²SCAN+rVV10 in our DFT code relaxed, mostly from a learned potential's proposal. Each element's binding energies are tied to one measured line, so the functionals' agreement on their size shows little, and it's their changes between members that test them. The runs have a frozen core, and on our test molecules r²SCAN's 2p shifts of Al, Si, P and S were on average 6 to 7% larger than all-electron PySCF's, by up to 0.6 eV, and some metals' were off by as large a share or more. A small shift whose initial- and final-state parts nearly cancel can be off by a larger one. A member with unlike atoms of an element gives the sort that its note names. Unless the quantity names an element, that atom can be of another element from one member to the next, as the one that binds comes first. Outside metals each face has its own zero, its vacuum level, so a change of binding energy between faces includes that of their potentials, and spectra wouldn't show it as it stands. Members can differ in their site and coverage, and their own records have the known errors."], "members": [{"member": "BH3", "note": "1s of B in BH3, bonded to 3 H, and to O of the surface; counted from free BH3's B bonded to 3 H; its sort is unchecked against measurements", "r²SCAN": -3.23, "HSE06": -3.22, "PBEsol": -3.42}, {"member": "BF3", "note": "1s of B in BF3, bonded to 3 F, and to O of the surface; counted from free BF3's B bonded to 3 F; its sort is unchecked against measurements", "r²SCAN": -2.21, "HSE06": -2.24, "PBEsol": -2.19}, {"member": "BCl3", "note": "1s of B in BCl3, bonded to 3 Cl, and to O of the surface; counted from free BCl3's B bonded to 3 Cl; its sort is unchecked against measurements", "r²SCAN": -0.87, "HSE06": -0.94, "PBEsol": -0.86}], "agreement": {"margin": 0.1, "all methods": {"on_each_member's_sign": {"agree": 3, "disagree": 0}, "on_each_pair's_order": {"agree": 3, "disagree": 0}}, "HSE06 against r²SCAN": {"on_each_member's_sign": {"agree": 3, "disagree": 0}, "on_each_pair's_order": {"agree": 3, "disagree": 0}, "mean_difference": -0.03, "mean_absolute_difference_as_percent_of_the_mean_size": 1.7, "mean_absolute_difference_in_changes_between_members_as_percent_of_their_mean_size": 3.4}, "PBEsol against r²SCAN": {"on_each_member's_sign": {"agree": 3, "disagree": 0}, "on_each_pair's_order": {"agree": 3, "disagree": 0}, "mean_difference": -0.0533, "mean_absolute_difference_as_percent_of_the_mean_size": 3.5, "mean_absolute_difference_in_changes_between_members_as_percent_of_their_mean_size": 8.9}}}, {"quantity": "shift from the substrate's own line, of a surface atom that the species has changed, in eV", "methods_and_checks": ["Plane-wave PAW DFT in VASP 6.6.1, as the difference of total energies with and without a core hole, corrected on a surface for the hole's periodic images. Each functional takes the same structure, which r²SCAN+rVV10 in our DFT code relaxed, mostly from a learned potential's proposal. Each element's binding energies are tied to one measured line, so the functionals' agreement on their size shows little, and it's their changes between members that test them. The runs have a frozen core, and on our test molecules r²SCAN's 2p shifts of Al, Si, P and S were on average 6 to 7% larger than all-electron PySCF's, by up to 0.6 eV, and some metals' were off by as large a share or more. A small shift whose initial- and final-state parts nearly cancel can be off by a larger one. A member with unlike atoms of an element gives the sort that its note names. Unless the quantity names an element, that atom can be of another element from one member to the next, as the one that binds comes first. Outside metals each face has its own zero, its vacuum level, so a change of binding energy between faces includes that of their potentials, and spectra wouldn't show it as it stands. Members can differ in their site and coverage, and their own records have the known errors."], "members": [{"member": "BH3", "note": "1s of surface O bonded to H and Si, and to B of the species; its sort is unchecked against measurements", "r²SCAN": 0.92, "HSE06": 0.96, "PBEsol": 0.98}, {"member": "BF3", "note": "1s of surface O bonded to H and Si, and to B of the species; its sort is unchecked against measurements", "r²SCAN": 1.61, "HSE06": 1.67, "PBEsol": 1.6}, {"member": "BCl3", "note": "1s of surface O bonded to H and Si, and to B of the species; its sort is unchecked against measurements", "r²SCAN": 1.48, "HSE06": 1.52, "PBEsol": 1.49}], "agreement": {"margin": 0.1, "all methods": {"on_each_member's_sign": {"agree": 3, "disagree": 0}, "on_each_pair's_order": {"agree": 3, "disagree": 0}}, "HSE06 against r²SCAN": {"on_each_member's_sign": {"agree": 3, "disagree": 0}, "on_each_pair's_order": {"agree": 3, "disagree": 0}, "mean_difference": 0.0467, "mean_absolute_difference_as_percent_of_the_mean_size": 3.5, "mean_absolute_difference_in_changes_between_members_as_percent_of_their_mean_size": 2.9}, "PBEsol against r²SCAN": {"on_each_member's_sign": {"agree": 3, "disagree": 0}, "on_each_pair's_order": {"agree": 3, "disagree": 0}, "mean_difference": 0.02, "mean_absolute_difference_as_percent_of_the_mean_size": 2.0, "mean_absolute_difference_in_changes_between_members_as_percent_of_their_mean_size": 10.1}}}]}